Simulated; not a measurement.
{"formula": "Mo3SeCl7", "space_group": "P3m1", "property": "magnetic ground state among collinear orders", "method": {"name": "r²SCAN+U+rVV10 (U = 2.7 eV on Mo)", "program": "dft", "known_error": "On oxides and halides with a U in our tests, it told rightly whether a magnet has a net moment or is an antiferromagnet in 158 of 184, missed measured ordered moments by 0.3 μB on average, and gave an order to 10 of 11 that really have none. Its competing phases and elements may have used any of our builds. Put on one zero, their energies agreed within 0.13 meV per atom in nine of ten, but about one magnetic run in fifty ended in another state."}, "notes": ["The moments are spins alone, and a site's is that within a sphere whose radius is about 0.4 of its atom's shortest bond. That holds only a third to three quarters of a 4d or 5d ion's spin."], "caution": "Some of these results are doubtful; see the notes after them.", "values": {"magnetic_order": "antiferromagnetic", "kind_of_order_is_decided_in_this_method": true, "net_moment_μB_per_formula_unit": 0.0, "site_moments_μB": {"Mo": [2.2, -2.2], "Se": [0.11, -0.11]}, "list_of_orders": [{"order": "spins opposed in 2/3 of the Mo–Mo pairs at 3.22 Å, none at 3.81 Å, all at 6.06 Å and 2/3 at 6.09 Å", "energy_meV_per_magnetic_atom": -209}, {"order": "spins opposed in 2/3 of the Mo–Mo pairs at 3.22 Å, none at 3.81 Å, none at 6.06 Å and 2/3 at 6.09 Å", "energy_meV_per_magnetic_atom": -208}, {"order": "spins opposed in 2/3 of the Mo–Mo pairs at 3.22 Å, 2/3 at 3.81 Å, none at 6.06 Å and 2/3 at 6.09 Å", "energy_meV_per_magnetic_atom": -203}, {"order": "spins opposed in 2/3 of the Mo–Mo pairs at 3.22 Å, 2/3 at 3.81 Å, all at 6.06 Å and 1/3 at 6.09 Å (0.7 to 2.0 μB on Mo)", "energy_meV_per_magnetic_atom": -75}, {"order": "parallel spins", "energy_meV_per_magnetic_atom": 0}, {"order": "the ground state's order (spins opposed in none of the Mo–Mo pairs at 3.22 Å, 2/3 at 3.81 Å, none at 6.06 Å and 2/3 at 6.09 Å)", "energy_meV_per_magnetic_atom": 4.5}]}, "structure": {"cell": {"a": 7.308, "c": 5.859}, "sites": [["Mo", "3d", 0.1668, 0.8332, 0], ["Se", "1a", 0, 0, 0.2512], ["Cl", "1b", "1/3", "2/3", 0.7395], ["Cl", "3d", 0.4938, 0.5062, 0.2329], ["Cl", "3d", 0.8385, 0.1615, 0.7668]], "relaxed_in": "r²SCAN+U+rVV10 (U = 2.7 eV on Mo)", "starting_structure": "a calculated one, made by putting other elements into a structure from the Materials Project or the Crystallography Open Database and relaxing it with the learned potential PET-OMat"}, "ground_state": {"method": "r²SCAN+U+rVV10", "program": "dft", "energy_above_hull_meV_per_atom": 15}, "notes_on_the_results": {"notes": ["By their coarse meshes of k-points, the list's energies can be several meV off.", "The crystal's relaxation moved far from the starting structure.", "One compound that might be among its lowest competing phases, Mo₁₅Se₁₉ (from the Materials Project, space group P6_3/m, with 68 atoms in its primitive cell), went uncalculated, so the energy above the hull may be too low.", "Spins are opposed in 1/3 of the Mo–Mo pairs at 3.65 Å. The spins form (100) layers 3.2 Å apart, two up and two down.", "This is the lowest state found from 18 collinear starts. The list's distances and energies, per Mo, are from rougher runs with fewer k-points, on one structure from earlier in the search, far from the final one. With the two compared states relaxed and with the full k-points, this state lies 12.3 meV per Mo below parallel spins. The order that is lowest in the list ends 348 meV per Mo above this one. The list leaves out further states, from −1.1 up.", "In its magnetic order, a distortion strains the crystal by up to 0.7% and shifts atoms by up to 0.03 Å, which is averaged out in the structure that is given.", "A U works against bonds between atoms of Mo or W, and favours moments in their place. In our tests the U stretched the Mo–Mo pairs of four halides 0.6 to 0.7 Å beyond their measured lengths, which r²SCAN alone missed by 0.2 to 0.3. It stretched two other crystals' by 0.2, and left several as they were. In this crystal, atoms of Mo or W have moments, and their polyhedra share edges or faces. Not all such neighbours really bond. But if these do, their moments, their couplings and the gap may be false, and a form with shorter bonds may be more stable.", "The gap in r²SCAN+U+rVV10 may be too narrow, but a U on Mo or W can also open a gap in a crystal that is really a metal."]}}